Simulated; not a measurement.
{"formula": "Sr2Mg3Ga", "space_group": "R-3m", "property": "electric field gradients and quadrupole couplings", "method": {"name": "r²SCAN", "program": "dft", "known_error": "In our tests on 74 crystals, 83 quadrupole couplings of various elements lay typically 10% from the measured ones, and within 25% four times in five, though small ones can be far off."}, "notes": ["The gradients are for atoms at rest. Vzz is the tensor's principal value of largest size. A coupling is the size of eQVzz/h, for the isotope's tabulated quadrupole moment Q (Stone, IAEA, INDC(NDS)-0833, 2021)."], "caution": "Some of these results are doubtful; see the notes after them.", "structure": {"cell": {"a": 6.204, "c": 15.438}, "sites": [["Sr", "6c", 0, 0, 0.3723], ["Mg", "9d", 0.5, 0, 0.5], ["Ga", "3a", 0, 0, 0]], "relaxed_in": "r²SCAN", "starting_structure": "a calculated one from the Alexandria database"}, "values": {"sites": {"Sr": {"Vzz_1e21_V_per_m2": -2.14, "asymmetry": 0.0, "isotope": "87Sr", "quadrupole_coupling_size_MHz": 15.8, "highest_NQR_line_MHz": 2.63}, "Mg": {"Vzz_1e21_V_per_m2": -0.35, "asymmetry": 0.73, "isotope": "25Mg", "quadrupole_coupling_size_MHz": 1.71, "highest_NQR_line_MHz": 0.472}, "Ga": {"Vzz_1e21_V_per_m2": 3.3, "asymmetry": 0.0, "Vzz_axis": "along c", "isotope": "69Ga", "quadrupole_coupling_size_MHz": 13.7, "highest_NQR_line_MHz": 6.83}}}, "ground_state": {"method": "r²SCAN", "program": "dft", "energy_above_hull_meV_per_atom": 60, "magnetic_order": "none"}, "notes_on_the_results": {"notes": ["At Ga, a coarser mesh of k-points changes the gradient by 6%.", "By Löwdin's projections, Ga's p orbital along the axis of Vzz holds 0.97 electrons, and the two across it 1.00 each on average. These counts move charge from anions to cations, so they compare only between sites with like neighbours, and to about 0.03 electron. In our tests an imbalance of under 0.2 electron followed the gradient poorly.", "At Sr and Mg, a coarser mesh of k-points may change the gradient by up to a quarter, or by 0.04 × 10²¹ V/m² where it is small."]}, "run_times": {"this_property": ["r²SCAN single point with electric field gradients (6 atoms, 13×13×13 k-mesh): 13 s on 16 vCPUs (Intel Xeon).", "r²SCAN single point with electric field gradients (6 atoms, 10×10×10 k-mesh): 13 s on 4 vCPUs (AMD EPYC).", "r²SCAN single point (6 atoms, 8×8×8 k-mesh): 11 s on 4 vCPUs (AMD EPYC).", "Together these used 5.1 vCPU-minutes."]}}